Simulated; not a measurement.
{"formula": "WNi4P16", "space_group": "C2/c", "property": "electric field gradients and quadrupole couplings", "method": {"name": "r²SCAN", "program": "our DFT code", "known_error": "In our tests on 74 crystals, 83 quadrupole couplings of various elements lay typically 10% from the measured ones, and within 25% four times in five, though small ones can be far off."}, "notes": ["The gradients are for atoms at rest. Vzz is the tensor's principal value of largest size. A coupling is the size of eQVzz/h, for the isotope's tabulated quadrupole moment Q (Stone, IAEA, INDC(NDS)-0833, 2021). A site's number counts its element's sites in the structure's order.", "Spin–orbit coupling is left out, which can move the gradients at and beside W. In our tests it moved some heavy elements' by next to nothing, and Bi's in Bi₂Se₃ by over half.", "We haven't compared a gradient at W with measurement, so the known error doesn't cover it."], "caution": "Some of these results are doubtful; see the notes after them.", "values": {"sites": {"W": {"Vzz_1e21_V_per_m2": -6.6, "asymmetry": 0.38}, "Ni1": {"Vzz_1e21_V_per_m2": 1.12, "asymmetry": 0.75, "Vzz_axis": "at 61° to its shortest bond (to P)", "isotope": "61Ni", "quadrupole_coupling_size_MHz": 4.38, "highest_NQR_line_MHz": 2.39}, "Ni2": {"Vzz_1e21_V_per_m2": 2.28, "asymmetry": 0.62, "Vzz_axis": "towards a neighbouring P", "isotope": "61Ni", "quadrupole_coupling_size_MHz": 8.95, "highest_NQR_line_MHz": 4.75}, "P1": {"Vzz_1e21_V_per_m2": -5.56, "asymmetry": 0.68}, "P2": {"Vzz_1e21_V_per_m2": -4.42, "asymmetry": 0.63}, "P3": {"Vzz_1e21_V_per_m2": 4.48, "asymmetry": 0.94}, "P4": {"Vzz_1e21_V_per_m2": -4.75, "asymmetry": 0.15}, "P5": {"Vzz_1e21_V_per_m2": -5.41, "asymmetry": 0.84}, "P6": {"Vzz_1e21_V_per_m2": -5.53, "asymmetry": 0.92}, "P7": {"Vzz_1e21_V_per_m2": 2.18, "asymmetry": 0.78}, "P8": {"Vzz_1e21_V_per_m2": 5.46, "asymmetry": 0.77}}}, "structure": {"cell": {"a": 19.624, "b": 5.683, "c": 11.118, "beta": 101}, "sites": [["W", "4e", 0, 0.1051, 0.25], ["Ni", "8f", 0.1062, 0.4048, 0.5748], ["Ni", "8f", 0.2495, 0.056, 0.1286], ["P", "8f", 0.0038, 0.2373, 0.6068], ["P", "8f", 0.0617, 0.4482, 0.3684], ["P", "8f", 0.0622, 0.2184, 0.0805], ["P", "8f", 0.1209, 0.0046, 0.8397], ["P", "8f", 0.141, 0.3727, 0.7812], ["P", "8f", 0.1419, 0.0389, 0.543], ["P", "8f", 0.2132, 0.4355, 0.0542], ["P", "8f", 0.2211, 0.1622, 0.3123]], "relaxed_in": "r²SCAN", "starting_structure": "a calculated one from the Materials Project"}, "ground_state": {"method": "r²SCAN", "program": "our DFT code", "energy_above_hull_meV_per_atom": 12, "magnetic_order": "none"}, "notes_on_the_results": {"notes": ["By Löwdin's projections, Ni1's d orbitals hold 8.76 electrons, and dxy + dx²−y² − (dxz + dyz)/2 − dz² is +0.03, with z along the axis of Vzz; Ni2's d orbitals hold 8.75 electrons, and dxy + dx²−y² − (dxz + dyz)/2 − dz² is +0.13, with z along the axis of Vzz. These counts move charge from anions to cations, so they compare only between sites with like neighbours, and to about 0.03 electron. A positive imbalance makes Vzz more positive, but uneven p orbitals, which aren't counted, often outweigh it.", "The gradient at Ni1 and Ni2 is less sure than the known error says. In our repeats of gradients over 0.3 × 10²¹ V/m² that passed our other checks, our DFT code's and VASP's sizes differed by over a quarter at 17 of 48 sites of Ni and 12 of 44 of Ir, against 4% of all others.", "At W, P1, P2, P3, P4, P5, P6, P7 and P8, a coarser mesh of k-points may change the gradient by up to a quarter, or by 0.04 × 10²¹ V/m² where it is small.", "Where the asymmetry is near 1, Vzz's sign and axis say little."]}, "run_times": {"this_property": ["Our DFT code, r²SCAN single point with electric field gradients, 2 runs (42 atoms): 34 s (96 k-points) and 54 s (200 k-points) on 16 vCPUs (AMD EPYC).", "Our DFT code, r²SCAN single point (42 atoms, 160 k-points): 76 s on 16 vCPUs (AMD EPYC).", "Together these used 44 vCPU-minutes."]}}